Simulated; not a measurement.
{"film": "Ir", "face": "Ir(111)", "precursor": "Ir(CH2CHCH2)3", "co_reactants": ["O3"], "about": "A calculated cycle of thermal atomic layer deposition (ALD), in growth on one face of the film itself, so it says nothing of nucleation on another material. Its values are calculated, and use a measurement only where they say so. The precursor and the process may never have been tried, and volatility wasn't calculated. * marks an adsorbed species, (g) a gas and (s) a solid. Formulas show which atoms are joined, and no multiple bonds.", "caveat": "In rev-vdW-DF2's tests of this slab with Cl, CO and an adatom, a finer k-mesh than the energies' moved an energy of adsorption by up to 0.02 eV (1.0%), a wider cell (where the site was the same) by 0.05 eV (2.3%), and more held layers by 0.06 eV (2.9%), where the percentages are of those energies' mean size.", "series": ["Thermal ALD on Ir(111) with O3, in which the metal's precursor changes", "Thermal ALD on Ir(111) from Ir(CH2CHCH2)3, in which the co-reactant changes", "Thermal ALD from Ir(CH2CHCH2)3 and O3, in which the film or its face changes"], "conditions": "Ir(CH2CHCH2)3 at 10 Pa for 2 s, then O3 at 100 Pa for 10 s, each followed by 5 s in vacuum.", "method": {"slab": "The slab was cut from the crystal at rev-vdW-DF2's lattice (a = 3.859 Å), and is 11.1 Å thick, with its lowest 67% of atoms held.", "dft": "Plane-wave PAW DFT in our DFT code. Each adsorbed fragment and each step was calculated alone on a slab about 11 to 14 Å wide. Learned potentials proposed poses and paths, and rev-vdW-DF2 gave the structures and the adsorbates' harmonic vibrations. r²SCAN+rVV10, optB88-vdW and RPBE are single points on those. optB88-vdW is close kin to rev-vdW-DF2, so their agreement shows little. RPBE has no dispersion, and can leave a molecule unbound on those structures, which acts as a false barrier to its landing, so its kinetics means little for bulky precursors.", "network": "The steps were listed by rule: the loss of each ligand, the scissions of small fragments, chosen transfers of H and of ligands, and the ways to volatile products. A step outside that list may be faster. A metal complex or silane that any of our cycles doses is taken only in the pose in which it lands, even where a step makes it on the face. Some have a form that is lower by 0.2 to about 2 eV, so such a step can be far too slow. A larger ligand breaks down only by the one or two routes that a rough search with the learned potential PET-MAD found easiest, and takes H in one order. That choice matters: for one Ru precursor, adding other cycles' carbon fragments cut the growth 7 to 600 times, and the precursor's own deposition thousands of times.", "rates": "Harmonic transition-state theory, on the adsorbates' own modes less a saddle's lowest, with those under 50 cm⁻¹ raised to that, and ideal gases with their full entropy. There's no tunnelling, and equivalent paths count once. Diffusion and a molecule's landing in its adsorbed state are assumed to have no barrier. An atom joins or leaves a solid, with no barrier, as a bare adatom. On a flat face a lone one usually lies well above the solid, so the last ligand may leave more easily at a real step or island. A metal atom can also do so with one of the face's O, as at a kink, and in a further run with one halogen. Either can give etching, which may or may not be real. Where DFT's layers of a compound film's own elements, or of Al or Zn, gather into islands, atoms also pass straight between those and the solids, which can speed etching as well as growth, though a step's values are a lone adatom's. Other atoms first have to leave theirs.", "simulation": "Our own mean-field rate equations, with 15 sites a nm² and nothing fitted to measurements, ran from the clean face for up to 100 cycles. Residues can go on building up for thousands, so even a growth that isn't marked as still changing may later fall, or stop. By-products never return, one with a metal, Si or B but no C or H leaves no faster than its vapour pressure in that functional allows (where it isn't also a reactant, and the calculated solids and 100 Pa of O2 can make it up; RPBE's is often many powers of ten above the others', and can give false etching), and the face keeps its structure. In a cycle, residues stay on top and block the face, and a solid that their chemical potentials favour is only noted. The precursor was also run by itself, on the steps that all its cycles on this face share, and once more with its metal's carbides, nitrides, oxides and phosphides free to grow and one atomic layer of the film within reach. Any carbon of its own can also become graphite, with no barrier, in a third such run, and in no other. In those three its own O, and its N except on a nitride, are crowded as its other fragments are. No other solid has a surface of its own, so the model can miss the growth of an oxide that ends a real window. The cycles ended sooner only where they repeated exactly, or were very slow to integrate. Any others are marked as still changing if their deposit varied by over 5% plus 0.005 atoms a nm² in the last 30, unless they swing. A swing's mean can depend on the time steps. Bare foreign adatoms that are under 1e-20 a site name no solid, unless the face also holds islands of them, or bare carbon chains.", "crowding": "A fragment's binding weakens as in DFT's layers of it, or of one with the same two or more atoms other than H, and steeply beyond the densest, which a small cell can make too sharp for a large ligand. Any other, and NH3, is raised by the layer's spreading pressure times its van der Waals footprint, and if it's volatile by at most its binding. Any attraction in DFT's layers is left out, unless single atoms gather into islands. A gas with a calculated vapour pressure counts as volatile above 1e-4 Pa, a sharp switch that can itself start or stop the growth. Only this cycle's own layers lend their curves, so another cycle on this face may crowd the same fragment differently. A molecule that may lie on top of the layer takes almost no room, so one that evaporates slowly can pile up past a layer. A metal complex's saddle is raised as its reactants are, and any other by the mean of its two sides. There are no hydrogen bonds between unlike species, so NH3 and H2O are hindered too much. In 5678 of our rev-vdW-DF2 calculations of a fragment or a saddle in a layer of another, made after this rule was chosen, the mean rise was 0.52 eV, and 0.80 eV by this rule, whose mean error was 0.50 eV (77% of the rises' mean size). 40% of those layers were of O, CO, Cl or F, and 75% on pure metals. A full layer can jam, since a step's products need their whole size in it, which can give a false lack of growth. Growth can be very sensitive to those sizes: making one residue 7% smaller cut one cycle's a hundredfold, and giving fragments that differ only in H their own sizes, in place of one, moved some onsets by over 200 K, in several functionals alike. The model also assumes that H crowds only H, that bare metal atoms crowd only each other, that a co-reactant's own O, N, halogen, Si, B, Al or Zn species crowd only each other (but for O beside a halide or oxide precursor), and that all the rest crowd each other. In DFT's layers those groups do crowd each other. The assumption stands in for a real layer's defects and for reactions on top of it, so the groups' amounts can add up to more than a real face holds. One further run has a single group. Where a layer was calculated in two cells, and its lone fragment binds more strongly in the wider one than in the narrower, that gain is left out, as is any smaller repulsion."}, "checks_against_measurements": ["This model missed our pass mark against published processes (70% of each outcome right, and temperatures within 50 K, better than guessing their median and 75% in order). So did an earlier version, whose cases guided its changes. It ran at its own doses, on flat faces, and is fitted to no case, but wasn't built blind to any. Growth counted, self-limited or not, at any temperature that the paper tried, unless one foreign solid stayed favoured. The figures are rev-vdW-DF2's. Its new cases are too few for a pass. Of 6 processes that grew the metal, it grew it in 3, but all of those are just old cases with one more dose. In 6 that grew an oxide or a nitride, it grew no metal, but nothing else either. For 7 precursors, its temperatures of decomposition were a mean 219 K from the published ones (42% of the absolute temperature; +162 K with its sign), or 120 K (23%; +40 K) if their carbon can become graphite, against 85 K for guessing their median. Many of the published ones are only upper bounds, and one is disputed. On the old cases, which are no test of the changes, it grew the metal in 19 of the 24 that did (RPBE in 4, and rev-vdW-DF2 in 2 if every adsorbate crowds every other), and wrongly in 3 of the 11 that didn't. It was off by 78 K (16%; +58 K) in 18 lowest reported temperatures of growth, against 47 K for guessing, and by 267 K (50%; +255 K) in 8 of decomposition, or 126 K (24%; +37 K) with graphite, against 86 K. Temperatures outside 50 to 650 °C count as those ends, and without graphite 9 of the 15 precursors didn't decompose below 650 °C. Most of the processes that grew the metal burn the ligands of Ru, Rh or Ir, and none confirms the model's growth from a chloride, or of a silicide or an aluminide.", "Against the tabulated enthalpies of 26 whole reactions of 12 precursors (halides, carbonyls and RuO₄), for each molecule of precursor, the mean absolute error was 1.57 eV (47% of the mean size) in rev-vdW-DF2, 1.59 (47%) in r²SCAN+rVV10, 1.94 (57%) in optB88-vdW and 1.76 (52%) in RPBE. Every one was too far uphill in every method, so the methods' spread doesn't show this error. VASP repeated three of them in all but RPBE, and was a further 0.05 to 0.36 eV uphill (2% to 13% of the error). In rev-vdW-DF2, 93 differences between them of over 0.3 eV (5.1 on average) were 15% off, and 95% had the right sign. So rev-vdW-DF2 missed our pass mark (0.5 eV and 15%). For 3 that burn two precursors' ligands, the mean absolute error was 5.53 eV (8.9% of the mean size) in rev-vdW-DF2, 4.46 (7.1%) in r²SCAN+rVV10, 5.67 (9.1%) in optB88-vdW and 4.88 (7.8%) in RPBE. So rev-vdW-DF2 missed our pass mark (the same).", "Against 15 barriers of small molecules on Ru, Rh, Ir and NiAl, derived from measurements (three are those of functionals that match molecular beams, one of them RPBE), the mean absolute error was 0.41 eV (46% of the mean size) in rev-vdW-DF2, 0.50 (55%) in r²SCAN+rVV10, 0.35 (39%) in optB88-vdW and 0.16 (18%) in RPBE. On average rev-vdW-DF2 put the 7 from the gas 0.56 eV (77%) too low, the 5 splittings on the surface 0.29 eV (31%) too low and the 3 recombinations 0.28 eV (22%) too high. In rev-vdW-DF2, 29 differences between them of over 0.2 eV (0.87 on average) were 58% off, and 86% had the right sign. So rev-vdW-DF2 missed our pass mark (0.2 eV and 25%, with differences under 50% off and 85% right in sign). RPBE met it. Trends between faces are barely tested. No measured case had a halogen, a precursor or a large ligand, or was on Mo or a silicide.", "Against 9 binding energies of H, O and small molecules on Ru, Rh and Ir, derived from measurements, the mean absolute error was 0.33 eV (29% of the mean size) in rev-vdW-DF2, 0.49 (43%) in r²SCAN+rVV10, 0.33 (29%) in optB88-vdW and 0.29 (25%) in RPBE. In rev-vdW-DF2, all of them were too strong. RPBE's error is mostly that of NH₃ and two alkanes, which it binds too weakly or not at all. In rev-vdW-DF2, 7 differences between them of over 0.2 eV (0.61 on average) were 25% off, and 100% had the right sign. So rev-vdW-DF2 missed our pass mark (0.2 eV and 25%, with differences under 50% off and 85% right in sign). Trends between faces are barely tested. No measured case had a halogen, a precursor or a large ligand, or was on Mo or a compound."], "this_network": {"fragments": 65, "steps": {"with a saddle": 129, "with no saddle on their lowest proposed path": 1, "with an estimated top": 5, "left out for want of a value": 1}, "layers": 11, "left_out": ["CH3CH* + O* → CH3C* + OH*"]}, "how_steps_are_given": "Each functional's list is the reaction energy and the barrier (electronic, in eV), and log10 of the rate constant per second at 200, 300 and 400 °C. All are for the bare face, and count from reactants that lie apart, so crowding changes them. A rate is the constant times each reactant's coverage, and a landing's is for one site at its dose's pressure. The bonds and the prefactor are rev-vdW-DF2's, and the prefactor goes with the electronic barrier at 300 °C. The lists of fastest steps rank only scissions, chosen transfers and desorption, and not additions or most other reverse steps, which may be faster.", "cycle": {"simulation": "rev-vdW-DF2's at 275 °C", "outcome": "self-limited growth", "its last cycle's balance for each Ir atom, to two figures, without traces but with side reactions, which an endless supply of gas can make huge": "Ir(CH2CHCH2)3(g) + 740000 O3(g) → Ir(s) + 8.4 CO2(g) + 0.59 CO(g) + 4.3 H2(g) + 1.1e+06 O2(g) + 3.2 H2O(g)", "route": "One closed route along that cycle's net flows, for one unit of Ir. Others run beside it, so its net reaction needn't be the balance.", "net": {"reaction": "Ir(CH2CHCH2)3(g) + 21 O3(g) → Ir(s) + 9 CO2(g) + 9/2 H2(g) + 21 O2(g) + 3 H2O(g)", "electronic energy, and free energy at 200, 300 and 400 °C with each gas at 1 bar, in eV": {"rev-vdW-DF2": [-71.4, -82.01, -84.14, -86.23], "r²SCAN+rVV10": [-80.97, -91.57, -93.7, -95.8], "optB88-vdW": [-72.57, -83.17, -85.3, -87.39], "RPBE": [-74.24, -84.85, -86.98, -89.07]}, "agreement": "The functionals agree on the sign at 300 °C, where they differ by up to 9.56 eV, or 11% of its mean size.", "by_other_methods": {"about": "Enthalpy at 298 K, partly from measurement. The gases and the solid's free atoms are in each method, in Gaussians, with rev-vdW-DF2's vibrations. The atoms condense by their elements' measured enthalpies of sublimation (CRC Handbook, 2000), and a compound forms from its elements in rev-vdW-DF2. It has no spin–orbit coupling, whose lowering of a heavy atom would put deposition further downhill. No rate or simulation uses it. Against the tabulated enthalpies of 12 reductions of gaseous halides and oxides by H₂, the mean absolute error was 0.46 eV (20% of the mean size) in ωB97M-V, 0.55 (23%) in ωB97M(2) and 0.35 (15%) in CCSD(T). So ωB97M-V missed our pass mark (0.5 eV and 15%). On the 26 reactions by which the slabs' methods were checked, the mean absolute error was 0.72 eV (21% of the mean size) in ωB97M-V, 0.85 (25%) in ωB97M(2) and 0.32 (9.4%) in CCSD(T). On the 3 that burn ligands, the mean absolute error was 1.68 eV (2.7% of the mean size) in ωB97M-V, 1.68 (2.7%) in ωB97M(2) and 0.32 (2.1%) in CCSD(T) (on the 1 that gave a value). No scored case had Rh or Ir.", "enthalpy_at_25_°C_eV": {"CCSD(T)": -79.08, "ωB97M-V": -85.45, "ωB97M(2)": -84.13}}}, "doses": [{"dose": "Ir(CH2CHCH2)3", "sum": "Ir(CH2CHCH2)3(g) → Ir(s) + 3 CHCHC* + 9/2 H2(g)", "steps": [{"step": "Ir(CH2CHCH2)3(g) → Ir(CH2CHCH2)3*", "rev-vdW-DF2": [-1.47, 0.0, 3.7, 3.6, 3.6], "r²SCAN+rVV10": [-1.8, 0.0, 3.7, 3.6, 3.6], "optB88-vdW": [-1.54, 0.0, 3.7, 3.6, 3.6], "RPBE": [0.05, 0.05, -2.1, -1.9, -1.8]}, {"step": "Ir(CH2CHCH2)3* → Ir(CH2CHCH2)2* + CH2CHCH2*", "note": "Its top isn't a converged saddle, but is held where a learned potential's was.", "rev-vdW-DF2": [-3.04, 0.26, 10.5, 10.9, 11.2], "r²SCAN+rVV10": [-3.44, 0.1, 12.3, 12.3, 12.4], "optB88-vdW": [-2.91, 0.38, 9.3, 9.9, 10.3], "RPBE": [-2.09, 1.09, 1.7, 3.6, 5.0], "log10_prefactor": 13.2}, {"step": "Ir(CH2CHCH2)2* → Ir(CH2CHCH2)(CH2CHCH)* + H*", "rev-vdW-DF2": [-0.34, 0.4, 9.6, 10.1, 10.5], "r²SCAN+rVV10": [-0.47, 0.34, 10.3, 10.7, 11.0], "optB88-vdW": [-0.29, 0.51, 8.4, 9.2, 9.7], "RPBE": [-0.25, 0.5, 8.5, 9.2, 9.8], "bonds_at_the_saddle": "C–H 1.48 Å", "log10_prefactor": 13.7}, {"step": "Ir(CH2CHCH2)(CH2CHCH)* → Ir(CH2CHCH2)* + CH2CHCH*", "rev-vdW-DF2": [0.07, 0.47, 8.6, 9.5, 10.1], "r²SCAN+rVV10": [0.1, 0.56, 7.7, 8.7, 9.5], "optB88-vdW": [0.12, 0.48, 8.5, 9.4, 10.1], "RPBE": [-0.21, 0.3, 10.5, 11.1, 11.5], "bonds_at_the_saddle": "Ir–C 2.75 Å", "log10_prefactor": 13.7}, {"step": "CH2CHCH* → CH2CHC* + H*", "rev-vdW-DF2": [-0.2, 0.31, 10.7, 11.1, 11.4], "r²SCAN+rVV10": [-0.25, 0.27, 11.2, 11.5, 11.8], "optB88-vdW": [-0.16, 0.38, 10.0, 10.6, 11.0], "RPBE": [-0.17, 0.35, 10.4, 10.9, 11.2], "bonds_at_the_saddle": "C–H 1.50 Å", "log10_prefactor": 13.9}, {"step": "CH2CHC* → CHCHC* + H*", "rev-vdW-DF2": [0.11, 0.71, 6.8, 7.9, 8.7], "r²SCAN+rVV10": [0.0, 0.63, 7.6, 8.6, 9.3], "optB88-vdW": [0.18, 0.81, 5.6, 7.0, 7.9], "RPBE": [0.2, 0.8, 5.8, 7.1, 8.0], "bonds_at_the_saddle": "C–H 1.46 Å", "log10_prefactor": 14.1}, {"step": "CH2CHCH2* → CH2CCH2* + H*", "times": "2", "rev-vdW-DF2": [-0.05, 0.4, 9.6, 10.1, 10.5], "r²SCAN+rVV10": [-0.11, 0.35, 10.1, 10.6, 10.9], "optB88-vdW": [0.02, 0.51, 8.5, 9.2, 9.7], "RPBE": [0.02, 0.49, 8.7, 9.4, 9.8], "bonds_at_the_saddle": "C–H 1.49 Å", "log10_prefactor": 13.6}, {"step": "CH2CCH2* → CH2CCH* + H*", "times": "2", "rev-vdW-DF2": [-0.16, 0.41, 9.6, 10.2, 10.6], "r²SCAN+rVV10": [-0.2, 0.37, 10.0, 10.5, 10.8], "optB88-vdW": [-0.1, 0.5, 8.6, 9.3, 9.8], "RPBE": [-0.1, 0.47, 8.9, 9.6, 10.1], "bonds_at_the_saddle": "C–H 1.45 Å", "log10_prefactor": 13.7}, {"step": "CH2CCH* → CH2C* + CH*", "times": "2", "rev-vdW-DF2": [-0.63, 0.81, 4.8, 6.3, 7.3], "r²SCAN+rVV10": [-0.77, 0.75, 5.4, 6.8, 7.7], "optB88-vdW": [-0.58, 0.85, 4.3, 5.9, 7.0], "RPBE": [-0.63, 0.81, 4.8, 6.3, 7.3], "bonds_at_the_saddle": "C–C 2.22 Å", "log10_prefactor": 13.4}, {"step": "CH2C* → CHC* + H*", "times": "2", "rev-vdW-DF2": [0.66, 1.44, -0.1, 2.3, 4.0], "r²SCAN+rVV10": [0.58, 1.46, -0.4, 2.0, 3.8], "optB88-vdW": [0.72, 1.5, -0.8, 1.7, 3.5], "RPBE": [0.75, 1.55, -1.3, 1.3, 3.1], "bonds_at_the_saddle": "C–H 1.60 Å", "log10_prefactor": 14.9}, {"step": "CHC* + CH* → CHCHC*", "times": "2", "rev-vdW-DF2": [0.0, 1.27, -0.5, 1.8, 3.4], "r²SCAN+rVV10": [0.08, 1.4, -1.9, 0.7, 2.5], "optB88-vdW": [-0.05, 1.25, -0.3, 2.0, 3.6], "RPBE": [-0.01, 1.27, -0.6, 1.8, 3.4], "bonds_at_the_saddle": "C–C 2.00 Å", "log10_prefactor": 13.0}, {"step": "2 H* → H2*", "times": "9/2", "rev-vdW-DF2": [0.96, 1.01, 4.0, 6.0, 7.3], "r²SCAN+rVV10": [1.18, 1.19, 2.2, 4.4, 6.0], "optB88-vdW": [0.88, 0.95, 4.7, 6.5, 7.8], "RPBE": [0.77, 0.93, 4.9, 6.7, 7.9], "bonds_at_the_saddle": "H–H 0.76 Å", "log10_prefactor": 14.9}, {"step": "H2* → H2(g)", "times": "9/2", "rev-vdW-DF2": [0.05, 0.05, 11.1, 11.0, 11.0], "r²SCAN+rVV10": [0.06, 0.06, 11.0, 10.9, 10.9], "optB88-vdW": [0.06, 0.06, 11.0, 10.9, 10.9], "RPBE": [-0.02, 0.0, 11.8, 11.6, 11.5], "log10_prefactor": 11.4}, {"step": "IrO(CH2CHCH2)* → IrO* + CH2CHCH2*", "rev-vdW-DF2": [-0.63, 0.41, 8.5, 9.2, 9.8], "r²SCAN+rVV10": [-0.73, 0.41, 8.5, 9.3, 9.8], "optB88-vdW": [-0.59, 0.43, 8.2, 9.0, 9.6], "RPBE": [-0.6, 0.45, 8.1, 8.9, 9.5], "bonds_at_the_saddle": "Ir–C 2.32 Å", "log10_prefactor": 12.9}, {"step": "IrO* → Ir(s) + O*, as at a kink, with no saddle by assumption", "reaction_energy_eV": {"rev-vdW-DF2": -0.83, "r²SCAN+rVV10": -0.92, "optB88-vdW": -0.75, "RPBE": -0.41}}, {"step": "Ir(CH2CHCH2)* + O* → IrO(CH2CHCH2)*", "rev-vdW-DF2": [0.18, 0.62, 6.3, 7.5, 8.3], "r²SCAN+rVV10": [0.25, 0.65, 6.0, 7.3, 8.1], "optB88-vdW": [0.18, 0.6, 6.6, 7.7, 8.5], "RPBE": [0.36, 0.69, 5.6, 6.9, 7.8], "bonds_at_the_saddle": "Ir–O 2.43 Å", "log10_prefactor": 13.0}]}, {"dose": "O3", "sum": "21 O3(g) + 3 CHCHC* → 9 CO2(g) + 21 O2(g) + 3 H2O(g)", "steps": [{"step": "O3(g) → O3*", "times": "21", "rev-vdW-DF2": [-2.67, 0.0, 5.1, 5.0, 5.0], "r²SCAN+rVV10": [-3.07, 0.0, 5.1, 5.0, 5.0], "optB88-vdW": [-2.73, 0.0, 5.1, 5.0, 5.0], "RPBE": [-1.75, 0.0, 5.1, 5.0, 5.0]}, {"step": "O3* → O2* + O*, with no saddle by assumption", "times": "21", "note": "Many starts of O3* fell apart as they relaxed on the learned potential PET-MAD, so the simulation lets it split and rejoin with no saddle, beside any path that has one. DFT didn't test that.", "reaction_energy_eV": {"rev-vdW-DF2": -2.21, "r²SCAN+rVV10": -2.34, "optB88-vdW": -2.23, "RPBE": -2.12}}, {"step": "O2* → O2(g)", "times": "21", "rev-vdW-DF2": [1.59, 1.59, 0.3, 3.2, 5.1], "r²SCAN+rVV10": [1.55, 1.55, 0.8, 3.6, 5.5], "optB88-vdW": [1.61, 1.61, 0.2, 3.0, 5.0], "RPBE": [0.87, 0.87, 8.0, 9.5, 10.5], "log10_prefactor": 17.2}, {"step": "CHCHC* + O* → CCHCHO*", "times": "3", "rev-vdW-DF2": [-0.27, 1.24, 0.0, 2.3, 3.9], "r²SCAN+rVV10": [-0.21, 1.4, -1.7, 0.9, 2.7], "optB88-vdW": [-0.34, 1.2, 0.5, 2.7, 4.2], "RPBE": [-0.44, 1.25, 0.0, 2.3, 3.9], "bonds_at_the_saddle": "C–O 2.19 Å", "log10_prefactor": 13.2}, {"step": "CCHCHO* → CCHCO* + H*", "times": "3", "rev-vdW-DF2": [-0.08, 0.65, 7.9, 8.9, 9.6], "r²SCAN+rVV10": [-0.07, 0.68, 7.5, 8.5, 9.3], "optB88-vdW": [-0.04, 0.71, 7.1, 8.3, 9.1], "RPBE": [-0.16, 0.56, 8.8, 9.6, 10.2], "bonds_at_the_saddle": "C–H 1.46 Å", "log10_prefactor": 14.5}, {"step": "CCHCO* → CHC* + CO*", "times": "3", "rev-vdW-DF2": [-0.43, 0.69, 6.9, 8.1, 8.9], "r²SCAN+rVV10": [-0.61, 0.68, 7.0, 8.2, 9.0], "optB88-vdW": [-0.43, 0.67, 7.1, 8.3, 9.1], "RPBE": [-0.52, 0.69, 6.9, 8.2, 9.0], "bonds_at_the_saddle": "C–C 2.06 Å", "log10_prefactor": 14.2}, {"step": "CHC* + O* → CHCO*", "times": "3", "rev-vdW-DF2": [-0.66, 1.32, -1.1, 1.3, 3.0], "r²SCAN+rVV10": [-0.48, 1.48, -2.9, -0.1, 1.8], "optB88-vdW": [-0.74, 1.29, -0.9, 1.5, 3.2], "RPBE": [-0.95, 1.3, -1.0, 1.5, 3.1], "bonds_at_the_saddle": "C–O 2.00 Å", "log10_prefactor": 12.9}, {"step": "CHCO* → CO* + CH*", "times": "3", "rev-vdW-DF2": [-1.31, 0.41, 9.4, 10.1, 10.6], "r²SCAN+rVV10": [-1.49, 0.37, 9.9, 10.5, 10.9], "optB88-vdW": [-1.3, 0.44, 9.2, 9.9, 10.4], "RPBE": [-1.37, 0.39, 9.6, 10.3, 10.8], "bonds_at_the_saddle": "C–C 1.66 Å", "log10_prefactor": 13.7}, {"step": "CH* + O* → HCO*", "times": "3", "rev-vdW-DF2": [0.29, 1.7, -4.9, -1.7, 0.5], "r²SCAN+rVV10": [0.35, 1.84, -6.3, -2.9, -0.5], "optB88-vdW": [0.21, 1.69, -4.7, -1.6, 0.6], "RPBE": [0.12, 1.67, -4.5, -1.4, 0.8], "bonds_at_the_saddle": "C–O 1.88 Å", "log10_prefactor": 13.2}, {"step": "HCO* → CO* + H*", "times": "3", "rev-vdW-DF2": [-1.07, 0.51, 8.8, 9.6, 10.2], "r²SCAN+rVV10": [-1.16, 0.61, 7.7, 8.8, 9.5], "optB88-vdW": [-1.07, 0.5, 8.9, 9.7, 10.3], "RPBE": [-1.24, 0.36, 10.4, 10.9, 11.3], "bonds_at_the_saddle": "C–H 1.18 Å", "log10_prefactor": 14.1}, {"step": "CO* + O* → CO2*", "times": "9", "rev-vdW-DF2": [0.8, 1.28, -0.9, 1.5, 3.2], "r²SCAN+rVV10": [0.99, 1.42, -2.3, 0.4, 2.2], "optB88-vdW": [0.75, 1.3, -1.0, 1.4, 3.0], "RPBE": [0.36, 1.35, -1.5, 1.0, 2.7], "bonds_at_the_saddle": "O–C 1.76 Å", "log10_prefactor": 12.8}, {"step": "CO2* → CO2(g)", "times": "9", "rev-vdW-DF2": [0.17, 0.17, 12.3, 12.5, 12.6], "r²SCAN+rVV10": [0.26, 0.26, 11.4, 11.7, 11.9], "optB88-vdW": [0.22, 0.22, 11.8, 12.0, 12.2], "RPBE": [-0.1, 0.0, 13.0, 13.1, 13.1], "log10_prefactor": 14.0}, {"step": "H* + O* → OH*", "times": "6", "rev-vdW-DF2": [0.26, 1.18, 1.0, 3.1, 4.6], "r²SCAN+rVV10": [0.29, 1.33, -0.6, 1.8, 3.5], "optB88-vdW": [0.25, 1.21, 0.7, 2.9, 4.4], "RPBE": [0.2, 1.17, 1.1, 3.2, 4.7], "bonds_at_the_saddle": "O–H 1.43 Å", "log10_prefactor": 13.5}, {"step": "2 OH* → H2O* + O*", "times": "3", "rev-vdW-DF2": [-0.49, 0.0, 13.0, 13.1, 13.1], "r²SCAN+rVV10": [-0.47, 0.0, 13.0, 13.1, 13.1], "optB88-vdW": [-0.48, 0.0, 13.0, 13.1, 13.1], "RPBE": [-0.58, 0.0, 13.0, 13.1, 13.1], "bonds_at_the_saddle": "O–H 1.23 Å, H–O 1.20 Å", "log10_prefactor": 13.1}, {"step": "H2O* → H2O(g)", "times": "3", "rev-vdW-DF2": [0.53, 0.53, 10.0, 10.8, 11.3], "r²SCAN+rVV10": [0.7, 0.7, 8.2, 9.3, 10.1], "optB88-vdW": [0.52, 0.52, 10.1, 10.9, 11.4], "RPBE": [0.08, 0.08, 13.0, 13.1, 13.1], "log10_prefactor": 15.5}]}]}, "competing_reactions": {"fastest_steps_of_each_reactant_and_ligand": {"Ir(CH2CHCH2)3*": [{"step": "Ir(CH2CHCH2)3* → Ir(CH2CHCH2)2* + CH2CHCH2*", "values": "as above"}, {"step": "Ir(CH2CHCH2)3* → Ir(CH2CHCH2)2(CH2CCH2)* + H*", "rev-vdW-DF2": [-2.81, 0.48, 9.4, 10.1, 10.7], "r²SCAN+rVV10": [-3.15, 0.42, 10.0, 10.6, 11.1], "optB88-vdW": [-2.63, 0.5, 9.1, 9.9, 10.5], "RPBE": [-1.61, 0.49, 9.2, 10.0, 10.5], "bonds_at_the_saddle": "C–H 1.83 Å", "log10_prefactor": 14.3}, {"step": "Ir(CH2CHCH2)3* → Ir(CH2CHCH2)2(CH2CHCH)* + H*", "rev-vdW-DF2": [-2.65, 0.33, 9.6, 10.1, 10.5], "r²SCAN+rVV10": [-3.02, 0.24, 10.6, 10.9, 11.2], "optB88-vdW": [-2.44, 0.4, 8.8, 9.5, 10.0], "RPBE": [-1.4, 0.85, 4.1, 5.6, 6.6], "bonds_at_the_saddle": "C–H 1.40 Å", "log10_prefactor": 13.0}, {"step": "Ir(CH2CHCH2)3* → Ir(CH2CHCH2)3(g)", "rev-vdW-DF2": [1.47, 1.47, 2.5, 5.2, 7.1], "r²SCAN+rVV10": [1.8, 1.8, -1.0, 2.3, 4.6], "optB88-vdW": [1.54, 1.54, 1.8, 4.6, 6.6], "RPBE": [-0.05, 0.0, 13.0, 13.1, 13.1], "log10_prefactor": 18.1}], "O3*": [{"step": "O3* → O2* + O*", "note": "Its lowest proposed path had no saddle. Any further barrier is the height of a pose on that path over the lowest one.", "rev-vdW-DF2": [-2.21, 0.0, 12.6, 12.5, 12.5], "r²SCAN+rVV10": [-2.34, 0.0, 12.9, 12.9, 12.8], "optB88-vdW": [-2.23, 0.0, 12.8, 12.8, 12.7], "RPBE": [-2.12, 0.04, 12.0, 12.1, 12.1], "log10_prefactor": 12.5}, {"step": "O3* → O3(g)", "rev-vdW-DF2": [2.67, 2.67, -11.4, -6.6, -3.2], "r²SCAN+rVV10": [3.07, 3.07, -15.6, -10.0, -6.2], "optB88-vdW": [2.73, 2.73, -12.0, -7.1, -3.6], "RPBE": [1.75, 1.75, -1.5, 1.6, 3.7], "log10_prefactor": 16.9}], "CH2CHCH2*": [{"step": "CH2CHCH2* → CH2CCH2* + H*", "values": "as above"}, {"step": "CH2CHCH2* → CH2CHCH* + H*", "rev-vdW-DF2": [-0.1, 0.47, 8.6, 9.2, 9.7], "r²SCAN+rVV10": [-0.18, 0.43, 9.0, 9.6, 10.0], "optB88-vdW": [-0.02, 0.59, 7.3, 8.2, 8.8], "RPBE": [-0.01, 0.57, 7.5, 8.3, 8.9], "bonds_at_the_saddle": "C–H 1.47 Å", "log10_prefactor": 13.3}, {"step": "CH2CHCH2* + O* → CH2CHCH* + OH*", "rev-vdW-DF2": [0.15, 1.38, -0.7, 1.7, 3.3], "r²SCAN+rVV10": [0.11, 1.49, -1.8, 0.7, 2.5], "optB88-vdW": [0.23, 1.42, -1.1, 1.3, 3.0], "RPBE": [0.19, 1.42, -1.0, 1.3, 3.0], "bonds_at_the_saddle": "C–H 1.43 Å, H–O 1.19 Å", "log10_prefactor": 13.8}]}, "the_precursor_alone": {"about": "One dose and purge of the precursor on the clean face at 400 °C, in rev-vdW-DF2's simulation.", "gases_given_off_less_taken_up_per_nm2": {"H2(g)": 6.5, "Ir(CH2CHCH2)3(g)": -1.4, "C2H2(g)": 1.1}, "left_on_each_nm2": {"CHCHC*": 2.8, "C*": 0.86, "CH*": 0.49, "C2*": 0.38, "CHC*": 0.086}, "one_of_its_routes": "Ir(CH2CHCH2)3(g) → Ir(s) + 3 CHCHC* + 9/2 H2(g)", "steps": [{"step": "Ir(CH2CHCH2)3(g) → Ir(CH2CHCH2)3*", "values": "as above"}, {"step": "Ir(CH2CHCH2)3* → Ir(CH2CHCH2)2* + CH2CHCH2*", "values": "as above"}, {"step": "Ir(CH2CHCH2)2* → Ir(CH2CHCH2)(CH2CHCH)* + H*", "values": "as above"}, {"step": "Ir(CH2CHCH2)(CH2CHCH)* → Ir(CH2CHCH2)* + CH2CHCH*", "values": "as above"}, {"step": "Ir(CH2CHCH2)* → Ir(CH2CHCH)* + H*", "rev-vdW-DF2": [0.27, 0.88, 4.0, 5.5, 6.5], "r²SCAN+rVV10": [0.2, 0.84, 4.5, 5.8, 6.8], "optB88-vdW": [0.33, 0.98, 3.0, 4.6, 5.7], "RPBE": [0.59, 1.18, 0.8, 2.8, 4.2], "bonds_at_the_saddle": "C–H 1.45 Å", "log10_prefactor": 13.2}, {"step": "Ir(CH2CHCH)* → Ir* + CH2CHCH*", "rev-vdW-DF2": [0.17, 0.84, 3.4, 4.9, 6.0], "r²SCAN+rVV10": [0.16, 0.88, 3.0, 4.6, 5.7], "optB88-vdW": [0.22, 0.88, 3.0, 4.6, 5.7], "RPBE": [0.46, 1.17, 0.0, 2.1, 3.6], "bonds_at_the_saddle": "Ir–C 2.78 Å", "log10_prefactor": 12.3}, {"step": "CH2CHCH2* → CH2CCH2* + H*", "values": "as above"}, {"step": "CH2CCH2* → CH2CCH* + H*", "values": "as above"}, {"step": "CH2CHCH* → CH2CHC* + H*", "times": "2", "values": "as above"}, {"step": "CH2CCH* → CH2C* + CH*", "values": "as above"}, {"step": "CH2CHC* → CHCHC* + H*", "times": "2", "values": "as above"}, {"step": "CH2C* → CHC* + H*", "values": "as above"}, {"step": "CHC* + CH* → CHCHC*", "values": "as above"}, {"step": "2 H* → H2*", "times": "9/2", "values": "as above"}, {"step": "H2* → H2(g)", "times": "9/2", "values": "as above"}, {"step": "Ir* → Ir(s)", "reaction_energy_eV": {"rev-vdW-DF2": -1.83, "r²SCAN+rVV10": -1.93, "optB88-vdW": -1.73, "RPBE": -1.72}}]}, "by_thermodynamics": {"about": "Each reactant's most favourable overall reaction by itself or with the film, whatever its rate, among the calculated solids and this network's gases, by rev-vdW-DF2's free energy at 300 °C.", "Ir(CH2CHCH2)3": {"reaction": "Ir(CH2CHCH2)3(g) → Ir(s) + 21/4 C(s) + 15/4 CH4(g)", "electronic energy, and free energy at 200, 300 and 400 °C with each gas at 1 bar, in eV": {"rev-vdW-DF2": [-5.59, -7.32, -7.64, -7.96], "r²SCAN+rVV10": [-5.74, -7.47, -7.79, -8.11], "optB88-vdW": [-5.63, -7.36, -7.69, -8.0], "RPBE": [-5.03, -6.76, -7.09, -7.4]}, "agreement": "The functionals agree on the sign at 300 °C, where they differ by up to 0.70 eV, or 9% of its mean size."}, "O3": {"reaction": "3/2 Ir(s) + O3(g) → 3/2 IrO2(s)", "electronic energy, and free energy at 200, 300 and 400 °C with each gas at 1 bar, in eV": {"rev-vdW-DF2": [-5.52, -4.38, -4.16, -3.93], "r²SCAN+rVV10": [-6.27, -5.12, -4.9, -4.68], "optB88-vdW": [-5.96, -4.81, -4.59, -4.37], "RPBE": [-4.19, -3.04, -2.82, -2.6]}, "agreement": "The functionals agree on the sign at 300 °C, where they differ by up to 2.08 eV, or 51% of its mean size."}}, "decomposition_in_the_gas": {"method": "Single points in Gaussian bases in our DFT code, on PBE0-D3(BJ) structures, for the single steps that a search with the learned potential OrbMol-v2 found likeliest. Saddles have transition-state theory's rates, and bonds that break without one a ceiling, from rejoining at every collision. The rates are for 10 Pa of the vapour in 100 Pa of N2, and are forward ones alone, so less is lost where the products rejoin. Surfaces, chains and routes of several steps aren't counted, and can be far faster. Against 5 measured rates of silanes' and aluminium alkyls' eliminations at high pressure, the rates were off by a mean factor of 18.1 in ωB97M-V, 19.8 in PBE0-D3(BJ) and 86.0 in r²SCAN-D4. As free-energy barriers, in ωB97M-V, 8 differences between them of over 0.2 eV (0.68 on average) were 29% off, and 100% had the right sign. So ωB97M-V missed our pass mark (tenfold, with differences under 50% off and 85% right in sign). No transition metal's rate was checked, nor the slowing at low pressure. These rates aren't in the simulation.", "Ir(CH2CHCH2)3": {"no_result": "It isn't given here."}, "O3": {"fastest_at_400_°C": "O3 → O2 + O", "log10 of a ceiling on the calculated channels' forward rate per second at 200, 300 and 400 °C": {"ωB97M-V": [0.5, 1.8, 2.7], "PBE0-D3(BJ)": [0.5, 1.8, 2.7], "r²SCAN-D4": [-1.4, 0.2, 1.4], "ωB97M(2)": [0.3, 1.6, 2.5], "CCSD(T)": [-1.6, 0.1, 1.3]}}}}, "simulated_growth": {"about": "Simulated every 25 °C. Growth is the metal's atoms a nm² in the last cycle, and counts from 0.15. It's unlimited, as in chemical vapour deposition, if it's over 30 or if a dose of the precursor by itself still deposits over a quarter as much after 200 to 1,900 s of it, on the shared steps, which lack any traps or routes that this cycle's add. That deposit may then still be changing, by tenfold or more. What one reactant deposits otherwise is named at about that share, and etching is a net loss of the metal. Such rates assume an endless supply of gas. Self-limited growth needn't be saturated, since the cycle may clear the residues that stop a reactant by itself. A window is where growth is self-limited, the metal's share of the deposit is within 9 at.% of the film's, the precursor doesn't go on depositing with its residues, and no foreign solid is named. One is named only if it's favoured at the end of every dose (in unlimited growth, of the precursor's), among the elements and the incomplete set of compounds, nearly all binary, that were calculated. The face also has to hold over one atom a nm² of each of its foreign elements, even if only in whole ligands, so a solid may be favoured within a window too. Of several, the one that gains most for each of its atoms is named, though another may be more stable. Wherever growth passed those tests as self-limited, up to five cycles were also run with the precursor's dose 100 times as long, and likewise with that of any co-reactant with Al or Zn. The precursor's part of a deposit is its metal, and that co-reactant's is all the rest. Unless that part was then under 4.5 atoms a nm², or under 7.5 times the usual growth, whole runs followed with the dose 10 and 100 times as long, and one that swings gives its mean. A rise from one length to the next is steep if each usual dose's length adds over 0.15 atoms a nm², and over a quarter of the usual growth. Growth doesn't count as self-limited where that part passes 45 atoms a nm² (80 for the precursor on a metal, with a co-reactant of Si or B, or with one of Al or Zn where the precursor alone deposits under 0.15) with or after a steep rise, even if it then levels off. Where the hundredfold dose gave under 45, but over 13.5 and over 22.5 times the usual growth, a dose 1,000 times as long was run too, which counts only if its own rise is steep. All those runs start from the clean face, which a longer dose can poison sooner, so a rise can be missed. The amounts are given up to 400 °C, and not for the further runs. All four functionals put every checked deposition from a halide, a carbonyl or RuO4 too far uphill, by about half of its enthalpy's mean size, so a lack of growth, or etching, may be false even where they agree.", "doubt": "As the precursor lands, a ligand already lets go of much of its hold on the metal, so its binding includes that, and its first barriers aren't those of the whole molecule. Whether a search finds such a form is partly chance, and can make similar precursors' binding differ by over 2 eV. The precursor's carbon has no sink in the model's main runs, so any that stays shuts the face, and limits the growth by assumption. A lack of deposition by the precursor alone, or a window's upper end, is therefore no sign that it's stable. In the other limit, if its carbon can also become graphite with no barrier, which may be too easy, the precursor alone first goes on depositing at 200 °C in rev-vdW-DF2. Only bare C atoms and chains become graphite, so any other fragments can jam the face, and delay that by over 100 K. IrO2 or IrO3 leaves as fast as its vapour pressure in the model allows at 325 to 350 and 425 to 650 °C in rev-vdW-DF2; 500 to 650 °C in r²SCAN+rVV10; 325 to 650 °C in optB88-vdW. That rate is an upper bound, and the pressure can be several powers of ten off, so any etching, onset or end of growth there is unsure. Up to 400 °C the film is etched as IrO3 in only some functionals (50 to 400 °C in RPBE), so that may be their error. At 50 °C that gas's vapour pressure is about 1e-21 Pa in rev-vdW-DF2, 1e-30 Pa in r²SCAN+rVV10, 1e-22 Pa in optB88-vdW and 1e2 Pa in RPBE. Near or below the simulated amounts of O*, DFT's layers rebuild the face or react, so their saturation is unsure, and a real face may go on reacting.", "rev-vdW-DF2": {"outcomes": {"50 °C": "no growth of Ir, with solid IrO2 favoured", "75 to 125 °C": "self-limited growth, with solid IrO2 favoured", "150 to 375 °C": "self-limited growth", "400 °C": "no growth of Ir", "425 to 650 °C": "etching"}, "°C": [100, 150, 200, 250, 300, 350, 400], "Ir in a cycle": [0.45, 0.64, 1.7, 1.8, 1.8, 1.5, -0.074], "Ir from the precursor alone, with no sink for its carbon": [0, 0, 0.0084, 0.017, 0.035, 0.084, 0.23], "Ir from the precursor alone, if its residues can form solids, and its carbon graphite, with no barrier": [0, 0, 2.0, 4.4, 37, 570, 6700], "atoms a nm² in a cycle with longer doses of Ir(CH2CHCH2)3": {"375 °C": {"times as long": [1, 10, 100], "Ir": [1.4, 2.4, 13]}}, "C left in broken ligands by its first dose": [9.0, 12, 12, 12, 12, 11, 10], "at_50_°C_where_the_cycles_give_no_growth": {"left_on_each_nm2": {"O*": 16, "IrO(CH2CHCH2)*": 2.1, "CCHCO*": 0.65, "CH2CCH*": 0.45}}}, "r²SCAN+rVV10": {"outcomes": {"50 °C": "no growth of Ir, with solid IrO2 favoured", "75 °C": "self-limited growth, with solid IrO2 favoured", "100 °C": "no growth of Ir, with solid IrO2 favoured", "125 to 150 °C": "self-limited growth, with solid IrO2 favoured", "175 °C": "self-limited growth", "200 °C": "no growth of Ir, with solid IrO2 favoured", "225 to 325 °C": "self-limited growth", "350 to 600 °C": "unlimited growth, with solid C favoured", "625 to 650 °C": "etching"}, "°C": [100, 150, 200, 250, 300, 350, 400], "Ir in a cycle": [0, 0.59, 0, 2.6, 2.5, 2.6, 2.8], "Ir from the precursor alone, with no sink for its carbon": [0.028, 0, 0, 0.026, 0.2, 0.69, 1.1], "Ir from the precursor alone, if its residues can form solids, and its carbon graphite, with no barrier": [0.028, 0, 0, 1.7, 4.9, 49, 570], "atoms a nm² in a cycle with longer doses of Ir(CH2CHCH2)3": {"300 °C": {"times as long": [1, 10, 100], "Ir": [2.5, 4.3, 21]}, "325 °C": {"times as long": [1, 10, 100], "Ir": [2.5, 7.7, 60]}}, "still_changing_in_the_last_cycle": "200 °C", "earlier_cycles_that_did_grow_where_the_last_doesn't,_if_ten_or_more": {"100 °C": 22}, "C left in broken ligands by its first dose": [8.7, 12, 13, 12, 12, 12, 12], "at_50_°C_where_the_cycles_give_no_growth": {"left_on_each_nm2": {"O*": 16, "IrO(CH2CHCH2)*": 2.5, "CCHCO*": 0.5}}}, "optB88-vdW": {"outcomes": {"50 to 100 °C": "no growth of Ir, with solid IrO2 favoured", "125 °C": "self-limited growth, with solid IrO2 favoured", "150 to 375 °C": "self-limited growth", "400 °C": "no growth of Ir", "425 to 650 °C": "etching"}, "°C": [100, 150, 200, 250, 300, 350, 400], "Ir in a cycle": [0, 0.43, 1.7, 1.9, 1.9, 1.8, 0.083], "Ir from the precursor alone, with no sink for its carbon": [0, 0, 0, 0.0094, 0.035, 0.14, 0.59], "Ir from the precursor alone, if its residues can form solids, and its carbon graphite, with no barrier": [0, 0.0062, 0.85, 4.1, 30, 450, 5000], "atoms a nm² in a cycle with longer doses of Ir(CH2CHCH2)3": {"375 °C": {"times as long": [1, 10, 100], "Ir": [1.4, 3.5, 24]}}, "still_changing_in_the_last_cycle": "75 °C", "earlier_cycles_that_did_grow_where_the_last_doesn't,_if_ten_or_more": {"75 °C": 84, "100 °C": 46}, "C left in broken ligands by its first dose": [8.8, 12, 12, 12, 12, 11, 9.3], "at_100_°C_where_the_cycles_give_no_growth": {"left_on_each_nm2": {"O*": 15, "CH3CO*": 4.8, "IrO(CH2CHCH2)*": 0.48, "IrO3*": 0.06}}}, "RPBE": {"outcomes": {"50 °C": "etching, with solid IrO2 favoured", "75 to 650 °C": "etching"}, "°C": [100, 150, 200, 250, 300, 350, 400], "Ir in a cycle": [-1.6, -6200000, -5800000, -5500000, -5300000, -5100000, -4900000], "Ir from the precursor alone, with no sink for its carbon": [0, 0, 0, 0, 0, 0, 0], "Ir from the precursor alone, if its residues can form solids, and its carbon graphite, with no barrier": [0, 0, 0, 0, 0, 0, 0], "C left in broken ligands by its first dose": [0, 0, 0, 0, 0, 0.0058, 0.012]}, "rev-vdW-DF2, if every adsorbate crowds every other": {"50 to 325 °C": "no growth of Ir, with solid IrO2 favoured", "350 to 375 °C": "self-limited growth", "400 °C": "unlimited growth, with solid C favoured", "425 to 650 °C": "etching"}}, "one_simulated_cycle": {"about": "Cycle 3 of rev-vdW-DF2's simulation at 275 °C, on each nm². Only the largest amounts are given.", "doses": [{"dose": "Ir(CH2CHCH2)3", "gases_given_off_less_taken_up": {"H2(g)": 7.2, "CO2(g)": 3.6, "H2O(g)": 2.3, "Ir(CH2CHCH2)3(g)": -1.8, "CO(g)": 1.1}, "left_after_its_purge": {"CHCHC*": 3.6, "CH*": 0.79}}, {"dose": "O3", "gases_given_off_less_taken_up": {"O2(g)": 2000000, "O3(g)": -1300000, "CO2(g)": 12, "H2O(g)": 3.5, "H2(g)": 0.43}, "left_after_its_purge": {"O*": 10}}]}, "simulated_window_up_to_400_°C": {"rev-vdW-DF2": "150 to 375 °C", "r²SCAN+rVV10": "175 and 225 to 325 °C", "optB88-vdW": "150 to 375 °C", "RPBE": "none", "agreement": "The functionals disagree on whether there is one.", "rev-vdW-DF2, if every adsorbate crowds every other": "350 to 375 °C", "rev-vdW-DF2, if the steps whose tops weren't found have no barrier": "150 to 375 °C", "what the precursor's own deposition leaves of each window if its carbon can also become graphite with no barrier": {"rev-vdW-DF2": "150 to 175 °C", "r²SCAN+rVV10": "175 and 225 °C", "optB88-vdW": "150 to 175 °C"}, "caveat": "Within rev-vdW-DF2's window, a long dose of the precursor by itself favours solid C. It might go on decomposing on that solid, which the model can't show, so a real window may end far lower.", "solids_within_a_cycle": "At 275 °C rev-vdW-DF2 favours solid C after Ir(CH2CHCH2)3, by 1.06 eV an atom; and IrO2 after O3, by 1.02 eV an atom. The model keeps such atoms on top, for another dose to remove, so a real film may be less pure, or that solid.", "self-limited growth, without the window's other conditions": {"rev-vdW-DF2": "75 to 375 °C", "r²SCAN+rVV10": "75, 125 to 175 and 225 to 325 °C", "optB88-vdW": "125 to 375 °C", "RPBE": "none"}}}